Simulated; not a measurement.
{"title": "The residual resistivity of Rh (fcc) with O between the sites, 12.0 for each 100 of all its sites", "composition, at.%": {"Rh": 89.3, "O": 10.7}, "the perfect crystal": "Rh (fcc), Fm-3m (225)", "series": ["The residual resistivity of Rh (fcc) with O between the sites", "The residual resistivity of Rh (fcc) with defects, about 12 for each 100 of all the crystal's sites", "The residual resistivity of conductors with O between the sites, about 12 for each 100 of all the crystal's sites"], "method": "The Kubo–Greenwood formula, summed by our own script on the levels and velocities of plane-wave PAW DFT in VASP 6.6.1, in r²SCAN, PBEsol and LDA, all on structures that PBEsol relaxed at 520 eV on 2×2×2 k-points. Each method has one self-consistent run on each cell, on 8 other inequivalent k-points, at 400 eV, with a Gaussian smearing of 0.1 eV and the PBE PAW datasets O and Rh. The runs have no spin, and no moments were tried. A periodic cell conducts perfectly by itself, so each one's conductivity, as a mean over directions, was summed with an added scattering rate η of 0.1 to 0.5 eV (a Lorentzian's half width), and fitted to 1/(ρ + aη) + cη. The result is the cells' mean ρ, and the extrapolation is our own. The atoms are at rest, so it leaves out phonons, as well as grain boundaries, surfaces, spin–orbit coupling and localisation beyond the cell.", "structures found by": "Three supercells of different shapes each had 208 Rh sites. In each, 25 O atoms were put at random, but at least 2.45 Å apart, on images of one place. That place is the lowest that the learned potential PET-MAD found for a lone one, by relaxing it from 3 holes and points between neighbours. Each cell was shaken and relaxed on PET-MAD, and PBEsol then relaxed its atoms and its cell. The disorder is frozen in, and wasn't annealed. We didn't calculate whether the crystal would hold so much, or would hold it in this form, so a real film may instead have other defects, clusters or a second phase.", "our tests": "We compared about 680 of our results with about 3 defects for each 100 sites, in PBEsol, with the dilute limit by another method and program, which they needn't match exactly. In hosts with ample carriers, about 530 defects with no spin gave a median of 0.99 times that limit, with four fifths between 0.78 and 1.22 times, and all between 0.3 and 2.5. Another 70 weak scatterers, whose limit is under 5 µΩ·cm, gave 0.8 to 2.3 times, and 34 that were run with spin 0.2 to 1.9. In semimetals and other hosts with few carriers, 46 gave 0.1 to 3.3 times. That leaves out the cases that we call unresolved and ten whose guests lay in another place, and no larger amount was compared. The functionals share these errors, so their spread is no bound on them.", "lab check": "This method narrowly passed its lab check on crystals. r²SCAN (or PBEsol, for three with moments) was off by a factor of 1.32 on average, where our limit for passing is 1.35, against the measured residual resistivities of 21 crystals with 2 to 26% of vacancies or solutes. It gave 0.6 to 1.3 times the measured value, but 3.5 times for one nitride whose perfect crystal is unstable. It put in the right order all ten pairs that differ only in amount, and whose measured values differ by over 20%. None had interstitials or exchanged atoms, and none was of NiAl, TiN, Ru, Mo, Rh or Ir.", "results": {"r²SCAN": {"the residual resistivity, in µΩ·cm": 44.7, "the same from each cell alone, µΩ·cm": [45.1, 44.5, 44.6], "the same from η of 0.2 to 0.6 eV, µΩ·cm": 45.1, "the same for the perfect crystal, which should give zero, µΩ·cm": 0.3, "states at the Fermi level, per eV and atom": 1.2, "the perfect crystal's states there": 1.1}, "PBEsol": {"the residual resistivity, in µΩ·cm": 44.1, "the same from each cell alone, µΩ·cm": [44.5, 43.5, 44.1], "the same from η of 0.2 to 0.6 eV, µΩ·cm": 44.4, "the same for the perfect crystal, which should give zero, µΩ·cm": 0.3, "states at the Fermi level, per eV and atom": 1.3, "the perfect crystal's states there": 1.2}, "LDA": {"the residual resistivity, in µΩ·cm": 43.9, "the same from each cell alone, µΩ·cm": [44.3, 43.3, 43.9], "the same from η of 0.2 to 0.6 eV, µΩ·cm": 44.2, "the same for the perfect crystal, which should give zero, µΩ·cm": 0.3, "states at the Fermi level, per eV and atom": 1.3, "the perfect crystal's states there": 1.2}}, "the methods' range, as % of their mean": 2, "the resistivity over the number of defects for each 100 of all the sites, µΩ·cm": {"r²SCAN": 3.7, "PBEsol": 3.7, "LDA": 3.7}, "the relaxed cells, in PBEsol": {"density, g/cm³": 11.8, "the perfect crystal's density, g/cm³": 12.7, "swelling over the perfect crystal with as many sites, % by volume (unsure by 0.5 points or more)": 9.7, "a guest's mean number of host atoms within 1.25 times its distance from the second nearest": {"Rh": 4.0}, "the largest principal strain of any cell against the perfect crystal, at equal volumes, % (unsure by up to 2 points)": 0.6, "rms move of the atoms from their sites, Å": 0.21, "shortest and typical distance from an atom of the first element to the nearest of the second, Å": {"O–O": [2.5, 2.98], "O–Rh": [1.88, 1.93], "Rh–Rh": [2.41, 2.56]}}, "the first cell": {"vectors, Å": [[3.913, -9.778, 9.709], [3.895, -7.78, -11.601], [13.648, 5.846, -0.002]], "atoms, Å": [["O", 16.52, -8.69, 1.04], ["O", 4.93, -4.86, -6.77], ["O", 10.7, 2.85, -1.06], ["O", 12.55, -4.77, 4.86], ["O", 16.48, -10.63, -2.92], ["O", 8.75, -6.88, -6.76], ["O", 8.77, -4.87, -2.87], ["O", 4.93, -2.85, -2.94], ["O", 6.9, -4.78, -8.66], ["O", 12.72, -2.91, -8.8], ["O", 4.81, -10.73, 1.03], ["O", 10.71, -0.97, -0.96], ["O", 4.92, -10.59, 6.77], ["O", 10.64, 0.96, -2.91], ["O", 10.69, -8.76, -2.86], ["O", 6.82, -10.71, 4.89], ["O", 16.51, -3.0, -8.74], ["O", 4.91, -6.86, -2.93], ["O", 14.87, -7.02, 2.83], ["O", 18.55, -8.87, 2.86], ["O", 8.85, -14.65, -2.82], ["O", 8.76, -4.91, 6.8], ["O", 10.72, -1.0, 2.89], ["O", 12.62, 2.84, 0.98], ["O", 4.86, -10.73, -2.92], ["Rh", 17.94, -3.95, -9.69], ["Rh", 17.57, -5.84, -7.75], ["Rh", 17.59, -7.77, -5.83], ["Rh", 15.4, -11.81, -4.0], ["Rh", 17.71, -9.54, -3.98], ["Rh", 19.53, -7.74, -3.87], ["Rh", 15.61, -13.68, -1.86], ["Rh", 17.57, -11.82, -1.84], ["Rh", 19.52, -9.67, -1.96], ["Rh", 11.61, -5.85, -9.66], ["Rh", 13.79, -4.12, -9.84], ["Rh", 15.55, -1.74, -9.86], ["Rh", 9.76, -9.84, -7.72], ["Rh", 11.63, -7.82, -7.69], ["Rh", 13.54, -5.91, -7.68], ["Rh", 15.41, -4.12, -7.59], ["Rh", 9.72, -11.71, -5.85], ["Rh", 11.68, -9.82, -5.76], ["Rh", 13.65, -7.84, -5.82], ["Rh", 15.52, -5.88, -5.75], ["Rh", 17.55, -4.03, -5.82], ["Rh", 9.9, -13.49, -3.96], ["Rh", 11.58, -11.53, -3.66], ["Rh", 13.63, -9.74, -3.89], ["Rh", 15.52, -7.82, -3.88], ["Rh", 17.38, -6.03, -4.0], ["Rh", 10.03, -15.71, -1.67], ["Rh", 11.72, -13.6, -1.84], ["Rh", 13.63, -11.71, -1.9], ["Rh", 15.33, -9.55, -1.81], ["Rh", 17.52, -7.81, -1.98], ["Rh", 15.45, -11.53, -0.1], ["Rh", 17.61, -9.79, -0.17], ["Rh", 19.43, -7.83, 0.05], ["Rh", 5.98, -7.89, -9.72], ["Rh", 8.05, -5.98, -9.7], ["Rh", 9.75, -3.82, -9.66], ["Rh", 5.89, -9.88, -7.66], ["Rh", 7.72, -8.1, -7.85], ["Rh", 9.87, -5.69, -7.8], ["Rh", 11.61, -3.95, -7.59], ["Rh", 13.86, -1.85, -7.66], ["Rh", 15.88, -0.15, -7.89], ["Rh", 5.87, -11.72, -5.79], ["Rh", 7.82, -9.83, -5.82], ["Rh", 9.89, -8.01, -5.68], ["Rh", 11.73, -5.87, -5.8], ["Rh", 13.6, -3.97, -5.75], ["Rh", 15.61, -2.12, -5.77], ["Rh", 7.79, -11.74, -3.85], ["Rh", 9.57, -9.91, -3.94], ["Rh", 11.87, -7.72, -4.01], ["Rh", 13.62, -5.85, -3.86], ["Rh", 15.57, -3.99, -3.86], ["Rh", 7.68, -13.53, -1.75], ["Rh", 9.71, -11.64, -1.88], ["Rh", 11.84, -9.83, -1.73], ["Rh", 13.53, -7.72, -1.93], ["Rh", 15.52, -5.88, -2.02], ["Rh", 17.43, -3.78, -1.77], ["Rh", 7.95, -15.63, 0.02], ["Rh", 9.67, -13.47, -0.09], ["Rh", 11.73, -11.69, 0.07], ["Rh", 13.59, -9.75, 0.1], ["Rh", 15.34, -7.64, -0.11], ["Rh", 17.35, -5.95, -0.19], ["Rh", 13.7, -11.66, 2.03], ["Rh", 15.55, -9.93, 2.17], ["Rh", 17.61, -7.38, 1.99], ["Rh", 4.06, -7.87, -7.55], ["Rh", 5.93, -6.22, -7.76], ["Rh", 7.98, -3.64, -7.54], ["Rh", 5.92, -7.88, -5.76], ["Rh", 7.76, -5.61, -5.68], ["Rh", 9.8, -3.85, -5.71], ["Rh", 11.7, -2.04, -5.73], ["Rh", 13.64, -0.27, -5.66], ["Rh", 6.06, -9.65, -3.97], ["Rh", 7.84, -7.77, -3.85], ["Rh", 9.9, -6.01, -3.98], ["Rh", 11.71, -3.97, -3.84], ["Rh", 13.71, -2.1, -3.83], ["Rh", 15.63, -0.16, -3.84], ["Rh", 5.94, -11.79, -1.72], ["Rh", 7.86, -9.75, -1.9], ["Rh", 9.59, -7.63, -1.74], ["Rh", 11.65, -5.84, -1.9], ["Rh", 13.68, -3.98, -1.94], ["Rh", 15.61, -2.01, -1.91], ["Rh", 7.85, -11.6, 0.05], ["Rh", 9.75, -9.72, 0.06], ["Rh", 11.63, -7.75, 0.01], ["Rh", 13.57, -5.8, 0.01], ["Rh", 15.55, -3.86, -0.02], ["Rh", 7.75, -13.55, 1.75], ["Rh", 9.82, -11.61, 1.93], ["Rh", 11.67, -9.72, 1.94], ["Rh", 13.47, -7.91, 1.83], ["Rh", 15.7, -5.61, 1.79], ["Rh", 17.37, -3.67, 2.09], ["Rh", 13.68, -9.7, 3.93], ["Rh", 15.89, -8.05, 4.11], ["Rh", 17.59, -5.79, 4.01], ["Rh", 3.84, -6.09, -5.65], ["Rh", 6.02, -3.63, -5.7], ["Rh", 7.88, -1.74, -5.81], ["Rh", 3.79, -8.06, -3.96], ["Rh", 6.01, -5.66, -3.97], ["Rh", 7.74, -3.59, -3.92], ["Rh", 9.77, -1.89, -3.83], ["Rh", 11.86, -0.23, -3.9], ["Rh", 13.8, 1.76, -3.87], ["Rh", 5.98, -7.95, -1.76], ["Rh", 7.64, -5.96, -1.72], ["Rh", 9.87, -3.74, -1.75], ["Rh", 11.88, -2.12, -2.02], ["Rh", 13.8, -0.13, -1.95], ["Rh", 6.06, -9.66, 0.01], ["Rh", 7.82, -7.79, 0.13], ["Rh", 9.73, -5.8, 0.07], ["Rh", 11.74, -3.92, 0.0], ["Rh", 13.71, -1.97, -0.03], ["Rh", 15.63, -0.08, 0.07], ["Rh", 6.04, -11.72, 2.17], ["Rh", 7.86, -9.7, 1.99], ["Rh", 9.76, -7.76, 1.95], ["Rh", 11.65, -5.8, 1.92], ["Rh", 13.64, -3.87, 1.89], ["Rh", 15.53, -1.91, 1.98], ["Rh", 8.02, -11.77, 3.76], ["Rh", 9.75, -9.65, 3.84], ["Rh", 11.65, -7.75, 3.83], ["Rh", 13.69, -5.85, 3.78], ["Rh", 15.5, -3.81, 3.87], ["Rh", 13.51, -7.62, 5.63], ["Rh", 15.65, -5.89, 5.86], ["Rh", 17.33, -3.73, 5.64], ["Rh", 2.21, -3.92, -5.75], ["Rh", 3.87, -4.14, -3.93], ["Rh", 6.04, -1.64, -3.99], ["Rh", 11.7, -9.59, 5.75], ["Rh", 3.77, -5.81, -1.76], ["Rh", 5.9, -4.04, -1.73], ["Rh", 7.68, -2.02, -1.81], ["Rh", 9.27, -0.06, -1.94], ["Rh", 12.12, 1.87, -1.99], ["Rh", 13.65, 3.86, -1.77], ["Rh", 3.89, -7.81, 0.07], ["Rh", 5.8, -5.9, 0.11], ["Rh", 7.74, -3.96, 0.1], ["Rh", 9.55, -2.07, 0.19], ["Rh", 11.89, 0.14, 0.1], ["Rh", 13.88, 1.78, -0.09], ["Rh", 5.85, -7.77, 1.95], ["Rh", 7.78, -5.87, 1.97], ["Rh", 9.64, -3.96, 1.95], ["Rh", 11.85, -2.03, 1.71], ["Rh", 13.7, 0.0, 1.96], ["Rh", 5.67, -9.56, 3.78], ["Rh", 7.79, -7.82, 3.85], ["Rh", 9.72, -5.87, 3.85], ["Rh", 11.53, -3.68, 3.66], ["Rh", 13.62, -1.92, 3.86], ["Rh", 15.58, 0.03, 3.87], ["Rh", 1.95, -2.32, -3.82], ["Rh", 7.9, -9.56, 6.01], ["Rh", 9.71, -7.8, 5.82], ["Rh", 11.46, -5.99, 5.92], ["Rh", 13.78, -3.72, 5.93], ["Rh", 15.58, -1.83, 5.73], ["Rh", 11.63, -7.83, 7.8], ["Rh", 13.48, -5.74, 7.56], ["Rh", 15.6, -3.85, 7.73], ["Rh", 2.01, -3.99, -1.89], ["Rh", 3.79, -1.76, -1.84], ["Rh", 5.85, 0.03, -1.89], ["Rh", 3.89, -3.96, 0.07], ["Rh", 5.81, -2.03, 0.05], ["Rh", 7.63, -0.07, 0.07], ["Rh", 9.54, 1.73, 0.05], ["Rh", 11.75, 4.23, -0.09], ["Rh", 3.89, -5.89, 1.96], ["Rh", 5.8, -3.98, 1.97], ["Rh", 7.69, -2.05, 1.98], ["Rh", 9.47, 0.06, 1.89], ["Rh", 11.54, 1.72, 2.14], ["Rh", 3.83, -7.67, 3.88], ["Rh", 5.8, -5.9, 3.86], ["Rh", 7.73, -3.99, 3.87], ["Rh", 9.49, -2.04, 3.95], ["Rh", 11.85, 0.07, 4.05], ["Rh", 5.79, -7.79, 5.8], ["Rh", 7.66, -6.02, 5.65], ["Rh", 9.84, -3.79, 5.65], ["Rh", 11.72, -1.93, 5.81], ["Rh", 6.02, -9.53, 7.95], ["Rh", 7.87, -7.74, 7.84], ["Rh", 9.82, -6.02, 7.99], ["Rh", 2.06, -1.99, -0.03], ["Rh", 4.02, -0.04, 0.08], ["Rh", 5.89, 1.93, 0.05], ["Rh", 2.04, -3.99, 1.98], ["Rh", 3.93, -2.07, 1.93], ["Rh", 5.86, -0.11, 2.02], ["Rh", 3.93, -3.96, 3.89], ["Rh", 3.9, -5.82, 5.83], ["Rh", 3.77, -7.9, 7.62], ["Rh", 4.01, -7.73, -11.58]]}, "run_times": ["relaxations with the learned potential PET-MAD, and not DFT, 5 runs (59 to 233 atoms): 20 to 65 s each on 4 vCPUs (AMD EPYC).", "PBEsol relaxation, in VASP, 4 runs (208 to 233 atoms): 2,397 to 15,810 s each on 32 vCPUs (AMD EPYC, Intel Xeon).", "r²SCAN single point with optical matrix elements, in VASP, 6 runs (208 to 233 atoms): 2,450 to 11,275 s each on 32 vCPUs (AMD EPYC, Intel Xeon).", "PBEsol single point with optical matrix elements, in VASP, 6 runs (208 to 233 atoms): 1,592 to 6,066 s each on 32 vCPUs (AMD EPYC, Intel Xeon).", "LDA single point with optical matrix elements, in VASP, 6 runs (208 to 233 atoms): 1,404 to 7,353 s each on 32 vCPUs (AMD EPYC, Intel Xeon)."]}